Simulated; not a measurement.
{"formula": "TmTe", "space_group": "Fm-3m", "property": "relaxed structure and ground state", "method": {"name": "revPBE", "program": "dft", "in_general": "The crystal is relaxed with density functional theory in a plane-wave PAW code, using revPBE, a GGA functional, with spin. DFT starts from a learned potential's guess (PET-MAD or PET-OMat) where that lies near the starting structure, and from the starting structure too where the guess goes far. A few collinear magnetic orders are tried wherever a moment survives, and the relaxation keeps the starting symmetry unless such an order lowers it. All this is at 0 K, for perfectly ordered crystals, without zero-point energy, spin–orbit coupling, a Hubbard U or long-range dispersion forces.", "caveats": ["The formation energy may be measured from another state of elemental Tm than the real one, which is trivalent (Temmerman et al., arXiv:cond-mat/0610263). With 4f in the valence, our tests mostly made that metal partly or wholly divalent.", "The ground state's runs didn't search the filling of the open d or f shell, so a state of lower energy, perhaps with a gap, may have been missed.", "Its ground states have the 4f electrons of Tm in the valence, without multiplets, so a moment is a spin moment alone. The real Tm²⁺ ion also has a larger orbital moment."]}, "notes": ["The formation energy may be measured from another state of elemental Tm than the real one, which is trivalent (Temmerman et al., arXiv:cond-mat/0610263). With 4f in the valence, our tests mostly made that metal partly or wholly divalent."], "caution": "Some of these results are doubtful; see the notes after them.", "values": {"volume_Å3_per_atom": 32.29, "density_g_per_cm3": 7.63, "formation_energy_eV_per_atom": -1.532, "band_gap_eV": 0.0, "magnetic_order": "ferromagnetic", "net_spin_moment_μB_per_formula_unit": 1.1, "largest_atomic_spin_moment_μB": 1.14}, "structure": {"cell": {"a": 6.369}, "sites": [["Tm", "4a", 0, 0, 0], ["Te", "4b", 0.5, 0.5, 0.5]], "relaxed_in": "revPBE", "starting_structure": "a measured one from the Crystallography Open Database", "before_relaxation": {"space_group": "Fm-3m", "cell": {"a": 6.338}, "sites": [["Tm", "4a", 0, 0, 0], ["Te", "4b", 0.5, 0.5, 0.5]]}}, "measured": ["Measured at an unlisted temperature: a = 6.338 Å (Abdusalyamova et al., Journal of Alloys and Compounds 205, 107, 1994; COD 1539394). The relaxed volume is 1.5% larger."], "notes_on_the_results": {"notes": ["Relaxed TmTe: space group Fm-3m, 2 atoms in the primitive cell, 32.29 Å³ per atom, 7.63 g/cm³", "Neighbours: Tm has 6 Te at 3.18 Å [TmTe₆ octahedron]. Te has 6 Tm at 3.18 Å.", "DFT ends in this structure both from the starting structure and from a learned potential's guess.", "Formation energy: −1.532 eV per atom, from hcp Tm (space group P6_3/mmc, ferromagnetic in revPBE) and trigonal Te (space group P3_121).", "Tm's 4f electrons are in the valence, without spin–orbit coupling or multiplets, so its moment is a spin moment alone. The real Tm²⁺ ion also has a larger orbital moment.", "Magnetism: undecided, since the lowest states are too close to rank with confidence. One has opposed spins and no net moment, and the results here are for another, which is ferromagnetic, with a net moment of 1.10 μB per formula unit (μ₀M = 0.199 T). The pairs that Te bridges at over 140° are Tm–Te–Tm at 6.37 Å (180°). The moments within atomic spheres, whose radii are about 0.4 of each atom's shortest bond and so grow with it, are Tm 1.14 μB.", "This is the lowest state found from 13 collinear starts. On the structure relaxed from parallel spins, rougher runs with fewer k-points give the states these energies in meV per Tm, by the share of Tm–Tm pairs that are opposed: parallel, 0; 2/3 at 4.50 Å and none at 6.37 Å, +4.2; half at 4.50 Å and all at 6.37 Å, +4.8; 2/3 at 4.50 Å and 1/3 at 6.37 Å, +5.1. With each relaxed and with the full k-points, the best other state lies 3.4 meV per Tm higher. The list leaves out the state without moments, which lies at +348.", "Band gap (revPBE): none, so it is a metal. The density of states at the Fermi level, averaged over about 0.1 eV, is 2.29 per eV per atom. Its spin polarisation is 93%, in favour of the minority spin."]}, "run_times": {"this_calculation": ["The learned potential PET-OMat, first guess at the structure, which DFT may not use (2 atoms): 6 s on 4 vCPUs (AMD EPYC).", "revPBE single point, 17 runs: from 3 s (2 atoms, 5×5×5 k-mesh, spin-polarised) to 3.1 min (8 atoms, 256 k-points, spin-polarised, light settings) on 4 vCPUs (Intel Xeon), summing to 7.8 min.", "revPBE relaxation, 4 runs (2 atoms, spin-polarised): from 9 s (8×8×8 k-mesh, 3 steps) to 1.8 min (3,456 k-points, 3 steps) on 4 vCPUs (Intel Xeon), summing to 3.7 min.", "revPBE relaxation (4 atoms, 1,728 k-points, spin-polarised, 4 steps): 88 s on 16 vCPUs (Intel Xeon).", "revPBE single point with band energies (2 atoms, 3,456 k-points, bands at 132 k-points, spin-polarised): 43 s on 4 vCPUs (Intel Xeon).", "Together these used 73 vCPU-minutes."]}}